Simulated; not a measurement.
{"formula": "TiNb14Al", "space_group": "P4/mmm", "property": "optical response and colour of a metal", "method": {"name": "r²SCAN", "program": "dft", "known_error": "In our tests on 21 metals, its reflectance near 633 nm missed the measured one by 4 percentage points in the median, but by 19 to 28 in copper, TiN and AuAl₂, and in an earlier test by 38 in VN."}, "notes": ["The spectrum is that of independent particles, without local fields or spin–orbit coupling. The free electrons' damping isn't calculated, but taken as 0.1 eV. The transitions between bands are smeared by 0.1 eV, and their lifetimes, which would smooth peaks and dips, are left out.", "A reflectance is a flat surface's at normal incidence, and the colour is that of its mirror reflection in daylight. They and ε are means over polarisations. The film is free-standing and has that mean ε, and the sunlight is AM1.5G. The sphere is far smaller than the wavelength, and a value for a range is a mean over photon energy.", "The lowest plasmon is taken as the first energy at which ε₁ rises through zero with an ε₂ under 2, or under 5 if that zero is sharp. The strongest peak of energy loss can lie far higher. Over 8 eV ε₁ often grazes zero, so the plasmon can be many eV wide, and another zero could have counted. Its energy hasn't been tested against measurement."], "structure": {"cell": {"a": 6.6, "c": 6.558}, "sites": [["Ti", "1a", 0, 0, 0], ["Nb", "1b", 0, 0, 0.5], ["Nb", "1d", 0.5, 0.5, 0.5], ["Nb", "2e", 0, 0.5, 0.5], ["Nb", "2f", 0, 0.5, 0], ["Nb", "8r", 0.2483, 0.2483, 0.2543], ["Al", "1c", 0.5, 0.5, 0]], "relaxed_in": "r²SCAN", "starting_structure": "a calculated one from the Alexandria database"}, "values": {"unscreened_plasma_energy_of_free_electrons_eV": 5.52, "least_unscreened_plasma_energy_over_polarisations_eV": 5.4, "polarisation_of_plasmon_and_onset": "none, as they are those of the mean ε", "lowest_plasmon_eV": 20.63, "interband_onset_eV": null, "reflectance_percent": {"450 nm": 54, "550 nm": 56, "633 nm": 65, "650 nm": 67}, "permittivity_at_633_nm": {"ε1": -10, "ε2": 19}, "interband_ε2": {"0.5 eV": 100, "0.75 eV": 69, "1 eV": 57, "1.25 eV": 38, "1.5 eV": 28, "2 eV": 18, "3 eV": 18, "5 eV": 17}, "plasmonic_quality_−ε1/ε2_at_633_nm": 0.54, "colour_CIELAB": {"L*": 80, "a*": 5, "b*": 3, "C*": 6}, "sunlight_absorbed_by_an_opaque_piece_percent": 31, "daylight_through_a_10_nm_film_percent": 24, "width_of_hyperbolic_range_eV": 0.0, "absorption_of_a_small_sphere_in_water_um2_per_um3": {"400 to 700 nm": 14, "700 to 1350 nm": 3.2}, "mean_interband_ε2_from_800_to_2500_nm": 55}, "ground_state": {"method": "r²SCAN", "program": "dft", "energy_above_hull_meV_per_atom": 39, "magnetic_order": "none"}, "notes_on_the_results": {"notes": ["The free electrons' plasma energy is 5.52 eV (5.4 across c and 5.8 along c). The mean ε₁ first rises through zero at 3.67 eV, but with an ε₂ of 16 that is too damped to count as a plasmon. The lowest zero that is sharp, or has little loss, is the plasmon at 20.63 eV.", "Up to 8 eV, the mean ε₂ of the transitions between bands has a local peak of 20 at 4.5 eV. It is already over 1 at 0.3 eV, the lowest energy that is looked at, so no onset is given. A clear window, in which it stays under 1 just above the plasmon, is looked for only where the plasmon lies under 5 eV.", "At 633 nm, depending on the polarisation, it reflects 65% across c and 67% along c, a contrast of 2 points.", "The absorption of a small sphere of it in water has no strong, clear peak between 0.5 and 5 eV, but rises to 29 μm² per μm³ by 5 eV. The sphere's plasmon needs ε₁ near −3.5 and a small ε₂.", "From 3.92 eV to 4.24 eV, ε₁ is negative for one polarisation and positive for another, and that is the widest of several such stretches. But to count as hyperbolic it has to be larger in size than ε₂ in both, and no such range is 0.05 eV wide. Within that stretch it comes nearest at 4.08 eV, where ε is 0.51 + 17i across c and −1.3 + 16i along c."]}, "run_times": {"this_property": ["r²SCAN single point with independent-particle optics (16 atoms, 200 k-points, 100-point k-mesh for the optics, 264 bands, k·p interpolation between the k-points): 2.4 min on 4 vCPUs (AMD EPYC)."]}}